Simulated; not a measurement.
{"formula": "C6H6CuN2O4", "space_group": "C2/c", "property": "magnetic ground state among collinear orders", "method": {"name": "r²SCAN+rVV10", "program": "dft", "known_error": "On insulators without a U in our tests, it told rightly whether a magnet has a net moment or is an antiferromagnet in 124 of 135, missed measured ordered moments by 0.4 μB on average, and gave an order to 9 of 22 that really have none. Its competing phases and elements may have used one too. Put on one zero, their energies agreed within 0.13 meV per atom in nine of ten, but about one magnetic run in fifty ended in another state."}, "notes": ["The moments are spins alone, and a site's is that within a sphere whose radius is about 0.4 of its atom's shortest bond.", "A label such as O2 counts that element's sites, in the structure's order.", "r²SCAN binds monovalent Cu in oxides too weakly against divalent Cu and the metal, by about 0.1 eV for each Cu atom in our test against measurement. So it makes Cu₂O unstable against CuO and Cu, though the real one is stable.", "Without a U, the gap in r²SCAN+rVV10 of a compound with moments on an open d shell can be several times too narrow."], "caution": "Some of these results are doubtful; see the notes after them.", "values": {"magnetic_order": "antiferromagnetic", "kind_of_order_is_decided_in_this_method": true, "net_moment_μB_per_formula_unit": 0.0, "site_moments_μB": {"Cu": [0.67, -0.67], "O2": [0.06, -0.06], "N": [0.04, -0.04]}, "list_of_orders": [{"order": "the ground state's order (spins opposed in none of the Cu–Cu pairs at 5.68 Å and all at 5.73 Å)", "energy_meV_per_magnetic_atom": -5.7}, {"order": "spins opposed in half of the Cu–Cu pairs at 5.68 Å and all at 5.73 Å", "energy_meV_per_magnetic_atom": -5.0}, {"order": "spins opposed in all of the Cu–Cu pairs at 5.68 Å and all at 5.73 Å", "energy_meV_per_magnetic_atom": -4.2}, {"order": "spins opposed in half of the Cu–Cu pairs at 5.68 Å and half at 5.73 Å", "energy_meV_per_magnetic_atom": -2.2}, {"order": "parallel spins", "energy_meV_per_magnetic_atom": 0}]}, "structure": {"cell": {"a": 13.921, "b": 7.59, "c": 8.451, "beta": 124.71}, "sites": [["Cu", "4c", 0.25, 0.25, 0], ["C", "4e", 0, 0.1653, 0.25], ["C", "4e", 0, 0.8122, 0.25], ["C", "8f", 0.1024, 0.071, 0.365], ["C", "8f", 0.1649, 0.4603, 0.6595], ["O", "8f", 0.1468, 0.4981, 0.0022], ["O", "8f", 0.2162, 0.3185, 0.7489], ["N", "8f", 0.102, 0.1057, 0.8617], ["H", "4e", 0, 0.3076, 0.25], ["H", "4e", 0, 0.6698, 0.25], ["H", "8f", 0.1363, 0.4509, 0.2282], ["H", "8f", 0.1862, 0.1343, 0.4597]], "relaxed_in": "r²SCAN+rVV10", "starting_structure": "a measured one from the Crystallography Open Database"}, "ground_state": {"method": "r²SCAN+rVV10", "program": "dft", "energy_above_hull_meV_per_atom": 245}, "notes_on_the_results": {"notes": ["By their coarse meshes of k-points, the list's energies can be several meV off.", "Spins are parallel out to 5.68 Å, and opposed in all of the Cu–Cu pairs at 5.73 Å and in none at 7.59 Å. The spins form alternating (100) layers, 5.7 Å apart.", "This is the lowest state found from eight collinear starts. The list's distances and energies, per Cu, are from rougher runs with fewer k-points, on the structure relaxed from parallel spins. With the full k-points, and relaxed only where that promised a gain, this state lies 5.7 meV per Cu below parallel spins. Relaxing this order promised next to no gain, so its structure is the one to which the parallel start relaxed. The list leaves out further states, from +0.6 up."]}}